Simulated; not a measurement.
{"material": "amorphous La₄₃Al₃₇Hf₂₀ oxide", "family": "amorphous high-κ oxides", "design": {"base": "La", "second": "Hf", "second_percent": 20, "third": "Al", "third_percent": 37, "fourth": null, "fourth_percent": 0, "nitrogen": 0}, "nominal_atomic_percent": {"Al": 14.23, "Hf": 7.69, "La": 16.54, "O": 61.54}, "method": "One cell of this glass, which learned potentials quenched from the melt and DFT then relaxed. One cell's values scatter about the glass's. Springs kept the hot anions from pairing. So fast a quench leaves more disorder than a real glass has, and the composition may really crystallise or unmix. VASP then calculated the cells in r²SCAN+rVV10 at one k-point, without spin. A cell counts as relaxed if no force is over 0.15 eV/Å. A learned potential proposes how the ions follow a strain or a field, and directions in which it slides are pinned. That can leave one cell's modulus a fifth too high. The moduli are Voigt's averages, an upper bound. Neighbours are counted within 1.32 times the cation's usual distance to its three nearest anions, and their means are over the cations. The mean bond length averages each kind of bond's median. The formation energy is from the elements' crystals and molecules, whose runs had their own cutoff and k-meshes, with no correction. The electrons' responses are plain r²SCAN's. The spectrum is of independent electrons on a finer mesh, with the empty bands raised by HSE06's shift. Tauc's line is fitted where α is 30,000 to 200,000 per cm, and no gap is given where it ends well below the cells' lowest transitions. The index is at 633 nm, from ε∞ in a finite field, with that spectrum's dispersion.", "check_against_measurements": {"summary": "Against measurements on dense films and bulk glasses of oxides and oxynitrides, this method's mean error, and its root-mean-square error in a change, were: density 1% low and 5% (45 cases); Young's modulus 18% low and 21% (29 cases); index 1% high and 3% (34 cases); dielectric constant κ 3% low and 37% (76 cases); Tauc gap 13% low and 23% (31 cases, and 1 with no value). Over amorphous materials of all sorts, they were 1% high and 2% for 50 bond lengths, and 1% high and 13% for 53 coordination numbers. No formation energy or thermal conductivity was compared.", "properties": {"density": {"bar": "met", "least_change_taken_as_resolved": "12%"}, "Young's modulus": {"bar": "missed, with an error in a change of 21% (23% among films), against a bar of 11% and 64% for predicting no change", "least_change_taken_as_resolved": "26%"}, "refractive index": {"bar": "missed, with an error in a change of 4.1% among films, against a bar of 3.5% and 19% for predicting no change", "least_change_taken_as_resolved": "7%"}, "dielectric constant κ": {"bar": "missed, with an error in a change of 37% (45% among films), against a bar of 15% and 90% for predicting no change", "least_change_taken_as_resolved": "57%"}, "Tauc gap": {"bar": "missed, with an error in a change of 23%, against a bar of 9% and 39% for predicting no change", "least_change_taken_as_resolved": "26%"}, "mean bond length": {"bar": "missed, with an error in a change of 2.7% among films, against a bar of 2% and 22% for predicting no change", "least_change_taken_as_resolved": "4%"}, "mean coordination number": {"bar": "missed, with an error in a change of 13% (15% among films), against a bar of 10% and 69% for predicting no change", "least_change_taken_as_resolved": "17%"}}}, "known_limit": "In the comparison with measurements, five of nine films with much La or Zr had a calculated κ of 1.6 to 1.8 times the measured one, though two of LaLuO₃ had a third too little. So a rise in κ that comes from adding either may not be real.", "atoms_in_the_cell": {"Al": 14, "Hf": 7, "La": 16, "O": 59}, "density_g_per_cm3": 6.055, "youngs_modulus_gpa": 85.698, "mean_coordination": 5.865, "mean_bond_length_angstrom": 2.212, "formation_energy_ev_per_atom": -3.575, "static_dielectric_constant": 18.116, "refractive_index": 1.954, "tauc_gap_ev": 5.601, "bulk_modulus_gpa": 104.964, "shear_modulus_gpa": 31.416, "electronic_dielectric_constant": 3.724, "hse06_gap_between_levels_at_gamma_ev": 5.175, "failures": [], "structure_from_the_learned_potential": {"cubic_cell_side_angstrom": 10.971, "positions_angstrom": {"Al": [[8.909, 0.78, 3.534], [6.825, 6.798, 7.378], [7.069, 4.816, 9.927], [1.187, 0.558, 7.086], [0.747, 2.332, 9.756], [9.721, 0.07, 6.181], [5.52, 2.226, 10.424], [6.528, 1.042, 5.667], [4.895, 7.654, 9.531], [2.591, 2.634, 1.266], [0.055, 3.128, 3.662], [2.53, 4.591, 5.119], [1.266, 6.53, 6.77], [0.487, 3.299, 6.79]], "Hf": [[3.314, 10.87, 9.966], [0.309, 8.587, 8.506], [0.659, 5.027, 1.535], [2.717, 10.935, 3.76], [8.362, 1.198, 10.861], [3.297, 7.147, 3.752], [5.135, 9.322, 1.333]], "La": [[1.993, 7.813, 0.4], [3.874, 9.004, 6.658], [4.852, 5.145, 1.329], [8.456, 7.997, 0.579], [6.853, 10.053, 8.65], [10.095, 5.568, 9.161], [8.409, 2.561, 7.829], [9.385, 5.754, 5.281], [3.989, 1.801, 6.995], [0.041, 8.59, 3.694], [5.471, 1.519, 2.565], [8.369, 4.074, 1.705], [5.662, 4.353, 5.086], [2.858, 4.798, 9.241], [0.245, 10.871, 0.853], [7.042, 8.832, 4.512]], "O": [[4.27, 1.575, 9.298], [0.926, 10.678, 3.009], [8.367, 10.254, 10.502], [6.919, 2.31, 0.805], [10.198, 1.486, 9.991], [1.143, 6.787, 9.468], [10.621, 8.745, 1.445], [7.268, 8.444, 6.965], [8.111, 0.392, 6.775], [3.625, 5.028, 3.746], [5.224, 0.083, 0.253], [1.129, 3.459, 5.062], [7.248, 0.557, 4.102], [9.898, 4.117, 7.012], [6.964, 1.389, 9.37], [1.853, 6.245, 5.148], [9.587, 10.432, 4.541], [10.566, 7.045, 6.883], [5.037, 1.866, 4.811], [9.105, 0.837, 1.778], [3.662, 4.061, 6.35], [0.693, 4.014, 10.154], [4.588, 10.248, 3.13], [1.381, 2.287, 8.057], [10.93, 10.143, 7.145], [4.157, 7.505, 1.967], [6.426, 4.109, 2.922], [7.618, 5.87, 8.652], [10.674, 1.557, 6.485], [2.012, 7.975, 7.374], [2.548, 4.502, 0.852], [0.843, 2.978, 2.07], [2.27, 0.58, 5.615], [10.398, 4.757, 3.221], [9.516, 2.354, 3.963], [8.898, 7.552, 3.962], [8.466, 3.698, 10.066], [4.355, 2.76, 0.811], [10.011, 5.755, 0.673], [4.867, 7.554, 4.891], [1.201, 9.69, 9.919], [3.007, 1.604, 2.668], [2.582, 10.922, 8.02], [3.049, 9.791, 0.766], [3.856, 6.543, 10.367], [7.216, 5.858, 5.933], [1.937, 1.535, 10.845], [5.15, 6.991, 7.931], [5.542, 3.986, 9.797], [5.491, 10.839, 6.578], [2.43, 8.878, 4.359], [9.655, 7.971, 9.433], [7.09, 5.639, 0.535], [6.126, 8.283, 10.618], [1.35, 4.882, 7.383], [1.46, 6.663, 2.425], [4.308, 9.288, 9.077], [6.924, 8.998, 2.179], [6.624, 2.646, 6.523]]}}, "structure_relaxed_by_dft": {"cubic_cell_side_angstrom": 10.955, "positions_angstrom": {"Al": [[8.882, 0.811, 3.511], [6.798, 6.762, 7.396], [7.071, 4.778, 9.93], [1.185, 0.546, 7.056], [0.771, 2.315, 9.7], [9.7, 0.08, 6.152], [5.489, 2.196, 10.406], [6.51, 1.047, 5.65], [4.883, 7.623, 9.516], [2.552, 2.63, 1.265], [0.058, 3.105, 3.682], [2.527, 4.595, 5.153], [1.268, 6.545, 6.764], [0.493, 3.292, 6.776]], "Hf": [[3.285, 10.841, 9.937], [0.302, 8.584, 8.486], [0.672, 5.044, 1.616], [2.719, 10.912, 3.745], [8.352, 1.257, 10.815], [3.309, 7.127, 3.744], [5.133, 9.3, 1.33]], "La": [[1.977, 7.789, 0.39], [3.911, 8.949, 6.639], [4.841, 5.107, 1.316], [8.45, 7.975, 0.57], [6.827, 10.04, 8.676], [10.106, 5.549, 9.162], [8.396, 2.554, 7.793], [9.368, 5.753, 5.305], [3.963, 1.773, 6.967], [0.057, 8.582, 3.689], [5.439, 1.526, 2.555], [8.362, 4.049, 1.756], [5.637, 4.356, 5.105], [2.922, 4.775, 9.154], [0.212, 10.863, 0.829], [7.04, 8.855, 4.513]], "O": [[4.228, 1.577, 9.274], [0.932, 10.66, 2.984], [8.365, 10.277, 10.505], [6.88, 2.335, 0.791], [10.194, 1.481, 9.914], [1.143, 6.807, 9.408], [10.607, 8.723, 1.438], [7.173, 8.425, 6.984], [8.077, 0.388, 6.723], [3.618, 5.009, 3.766], [5.214, 0.092, 0.237], [1.145, 3.447, 5.064], [7.225, 0.573, 4.076], [9.895, 4.112, 7.031], [6.926, 1.391, 9.345], [1.865, 6.254, 5.15], [9.57, 10.443, 4.505], [10.548, 7.049, 6.884], [5.015, 1.875, 4.802], [9.094, 0.94, 1.76], [3.657, 4.079, 6.407], [0.763, 4.001, 10.057], [4.605, 10.243, 3.111], [1.415, 2.27, 8.003], [10.898, 10.131, 7.118], [4.173, 7.482, 1.96], [6.429, 4.104, 2.945], [7.62, 5.856, 8.675], [10.647, 1.564, 6.471], [2.003, 8.0, 7.34], [2.527, 4.493, 0.904], [0.821, 2.969, 2.079], [2.253, 0.582, 5.588], [10.4, 4.754, 3.269], [9.477, 2.38, 3.983], [8.893, 7.565, 4.003], [8.468, 3.644, 10.052], [4.314, 2.749, 0.793], [10.035, 5.736, 0.687], [4.894, 7.523, 4.877], [1.21, 9.686, 9.907], [2.991, 1.605, 2.663], [2.567, 10.883, 7.997], [3.063, 9.751, 0.761], [3.837, 6.521, 10.357], [7.216, 5.814, 5.964], [1.922, 1.519, 10.829], [5.111, 6.902, 7.936], [5.525, 3.976, 9.786], [5.465, 10.816, 6.535], [2.461, 8.868, 4.353], [9.632, 7.976, 9.419], [7.094, 5.602, 0.553], [6.121, 8.266, 10.587], [1.349, 4.887, 7.348], [1.476, 6.697, 2.465], [4.31, 9.254, 9.056], [6.926, 8.971, 2.175], [6.598, 2.642, 6.517]]}}, "run_times": ["melt and quench on the learned potential PET-MAD-S 1.6 (with VASP's single points, to correct its pressure), 6 runs (96 to 101 atoms): 3,624 to 7,517 s each on 4 vCPUs (Intel Xeon).", "r²SCAN+rVV10 relaxation in VASP, 6 runs (96 to 101 atoms): 331 to 1,285 s each on 16 vCPUs (AMD EPYC, Intel Xeon).", "r²SCAN response to a field in VASP, 4 runs (96 to 99 atoms): 1,170 to 3,258 s each on 16 vCPUs (AMD EPYC, Intel Xeon).", "r²SCAN+rVV10 force constants in VASP, 4 runs (96 to 99 atoms): 701 to 1,203 s each on 16 vCPUs (AMD EPYC, Intel Xeon).", "r²SCAN+rVV10 elastic constants in VASP, 6 runs (96 to 101 atoms): 1,411 to 3,773 s each on 16 vCPUs (AMD EPYC, Intel Xeon).", "HSE06 levels in VASP, 4 runs (96 to 99 atoms): 182 to 437 s each on 16 vCPUs (AMD EPYC, Intel Xeon).", "r²SCAN optical spectrum in VASP, 4 runs (96 to 99 atoms): 857 to 1,467 s each on 16 vCPUs (AMD EPYC, Intel Xeon)."]}